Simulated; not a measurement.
{"formula": "HfCoRhPt", "space_group": "Pmmm", "property": "magnetic ground state among collinear orders", "method": {"name": "r²SCAN", "program": "dft", "known_error": "On metals of V to Ni other than oxides and halides in our tests, it told rightly whether a magnet has a net moment or is an antiferromagnet in 82 of 96, made strong magnets' net moments 14% too large on average, and gave moments to 13 of 22 that have no magnetic order. Its competing phases and elements may have used any of our builds. Put on one zero, their energies agreed within 0.13 meV per atom in nine of ten, but about one magnetic run in fifty ended in another state."}, "notes": ["The moments are spins alone, and a site's is that within a sphere whose radius is about 0.4 of its atom's shortest bond.", "The values with spin–orbit coupling rest on a further run, with no atom moved and the spins started along c. All the others leave it out.", "Moments that are too large can reverse the polarisation's sign, as they do in iron.", "r²SCAN puts the magnetic metals Cr, Fe and Co too low in energy beside many of their compounds, so one that has been made can seem unstable, most of all where that element is among its competing phases.", "In our tests r²SCAN made most magnetic metals' net moments too large, a few by over half. A weak moment can be several times too large, and even a large one may not be real."], "caution": "Some of these results are doubtful; see the notes after them.", "values": {"magnetic_order": "ferromagnetic", "kind_of_order_is_decided_in_this_method": true, "net_moment_μB_per_formula_unit": 1.71, "magnetisation_T": 0.33, "site_moments_μB": {"Hf": -0.14, "Co": 1.78, "Rh": 0.28, "Pt": 0.05}, "spin_polarisation_at_fermi_level_percent": -67, "with_spin_orbit": {"sizes_of_spin_moments_μB": {"Co": 1.78, "Rh": 0.28}, "net_spin_moment_μB_per_formula_unit": 1.72}, "without_it_on_the_same_k_points": {"sizes_of_spin_moments_μB": {"Co": 1.78, "Rh": 0.28}, "net_spin_moment_μB_per_formula_unit": 1.71}, "list_of_orders": [{"order": "parallel spins", "energy_meV_per_magnetic_atom": 0}, {"order": "spins opposed in none of the Co–Co pairs at 3.79 Å, none at 3.96 Å and all at 3.98 Å", "energy_meV_per_magnetic_atom": 5.1}, {"order": "spins opposed in none of the Co–Co pairs at 3.79 Å, half at 3.96 Å and all at 3.98 Å", "energy_meV_per_magnetic_atom": 10.0}, {"order": "spins opposed in none of the Co–Co pairs at 3.79 Å, all at 3.96 Å and all at 3.98 Å", "energy_meV_per_magnetic_atom": 24}, {"order": "spins opposed in all of the Co–Co pairs at 3.79 Å, none at 3.96 Å and none at 3.98 Å", "energy_meV_per_magnetic_atom": 72}]}, "structure": {"cell": {"a": 3.798, "b": 3.969, "c": 3.959}, "sites": [["Hf", "1a", 0, 0, 0], ["Co", "1g", 0, 0.5, 0.5], ["Rh", "1f", 0.5, 0.5, 0], ["Pt", "1d", 0.5, 0, 0.5]], "relaxed_in": "r²SCAN", "starting_structure": "a calculated one from the Alexandria database"}, "ground_state": {"method": "r²SCAN", "program": "dft", "energy_above_hull_meV_per_atom": 20}, "notes_on_the_results": {"notes": ["By their coarse meshes of k-points, the list's energies can be several meV off.", "The polarisation is averaged over about 0.1 eV, and is negative since it favours the minority spin.", "This is the lowest state found from ten collinear starts. The list's distances and energies, per Co, are from rougher runs with fewer k-points, on the structure relaxed from parallel spins. With the two compared states relaxed and with the full k-points, the best other state lies 4.7 meV per Co higher. The list leaves out further states, from +71 up."]}}